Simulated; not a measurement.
{"formula": "Ta3Mn8Al", "space_group": "P3m1", "property": "Bader charges", "method": {"name": "r²SCAN, with Bader's analysis of the density", "program": "our DFT code", "known_error": "In our tests on over 100 crystals, our DFT code's and VASP's mean charges of an element differed by 0.01 e in the median, and by about 0.3 e at most, in perchlorates, where our DFT code's match a calculation with all the electrons."}, "notes": ["Sites are numbered by element in the order of the structure's list, and are given only where an element's atoms differ by 0.05 e or more.", "A Bader charge is not an oxidation state: in a salt it's usually smaller, and in an alloy it also counts how the atoms share the space.", "Our own script averages the atoms' charges, and gives any maximum of the density on a bond between two like atoms of a non-metal or metalloid to those atoms.", "Electrons between the atoms, as in an electride, count as an atom's unless the density has a maximum there.", "The values leave out spin–orbit coupling.", "The remaining notes are on the crystal's structure and ground state.", "r²SCAN can give a metal moments that are too large, or that the real one lacks, and can choose the wrong order."], "caution": "The crystal's structure or ground state is in some doubt; see the notes after the results.", "structure": {"cell": {"a": 4.894, "c": 7.92}, "sites": [["Ta", "1a", 0, 0, 0], ["Ta", "1a", 0, 0, 0.3695], ["Ta", "1b", "1/3", "2/3", 0.5085], ["Mn", "1c", "2/3", "1/3", 0.4262], ["Mn", "1c", "2/3", "1/3", 0.9301], ["Mn", "3d", 0.4944, 0.5056, 0.1796], ["Mn", "3d", 0.8374, 0.1626, 0.6822], ["Al", "1b", "1/3", "2/3", 0.8699]], "relaxed_in": "r²SCAN", "starting_structure": "a calculated one from the Materials Project"}, "values": {"mean_charges_e": {"Ta": 0.67, "Mn": -0.36, "Al": 0.89}, "charges_of_unlike_sites_e": {"Ta1": 0.61, "Ta2": 0.74, "Ta3": 0.68, "Mn1": -0.35, "Mn2": -0.4, "Mn3": -0.34, "Mn4": -0.38}, "mean_basin_volumes_Å3": {"Ta": 16.0, "Mn": 13.2, "Al": 10.9}}, "ground_state": {"method": "r²SCAN", "program": "our DFT code", "energy_above_hull_meV_per_atom": 27, "magnetic_order": "antiferromagnetic"}, "notes_on_the_results": {"notes": ["The remaining notes are on the crystal's structure and ground state.", "A non-collinear magnetic order, of which none was calculated, is likely to be lower.", "In its magnetic order, a distortion strains the crystal by up to 1.0% and shifts atoms by up to 0.07 Å, which is averaged out in the structure that is given."]}, "run_times": {"this_property": ["Our DFT code, r²SCAN single point with Bader charges (24 atoms, 288 k-points, spin-polarised): 3.1 min on 16 vCPUs (AMD EPYC)."]}}